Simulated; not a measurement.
{"material": "amorphous SiO₂/largely crystalline HfO₂ with an oxide layer of 50% Ge and 50% Nb", "family": "dipole layers between amorphous silica and largely crystalline hafnia", "design": {"dopant": "Nb", "codopant": "Ge", "share": 50}, "added_cations_1e14_per_cm2": {"Ge": 3.63, "Nb": 3.63}, "method": "Learned potentials made this structure. NEP89 quenched the two films, and PET-MAD relaxed them, and then, with every mass set to 25 u, melted the middle of the stack at 5000 K, held it at 3200 K for 4.5 ps, cooled it to 1400 K in 9 ps and then to 100 K, and relaxed it. r²SCAN at 500 eV (PAW, Γ point, dipole correction) then relaxed it for up to 12 steps, towards 0.12 eV/Å. Atoms tagged 0 stayed where the potentials put them, and those tagged 2 moved as one body. The undoped stacks' and crystalline oxides' values were calculated beforehand in the DFT code, with the same PAW files. A threshold shift is the vacuum step of a blank, which is the same stack with a layer of HfO₂, less this stack's.", "check_against_measurements": "This method missed its check: for six elements, differences between mean shifts were 0.32 V off, where 0.25 was allowed and predicting no change gives 0.44. That supports a large change's direction, and not its size. The other quantities are unchecked. No measured shift was compared for Ge. No measured shift was compared for Nb.", "limits": "There is no silicon channel, gate metal or fixed charge, and the layer was put at the interface by hand. The potentials have no explicit long-range electrostatics. PET-MAD's energies favour large dipoles more than r²SCAN's do, so it probably exaggerates differences between layers. The slab's free faces can set its gap. The melt's height is fixed by an assumed volume for each oxide, which the added thickness mostly repeats.", "note": "This is one small glass. Its step scatters from glass to glass by 0.6 to 1.2 V, depending on the layer, so only the mean of many is a prediction. A state's shares are as the DFT code divides it among the atoms, and another division would give other shares.", "zero_of_the_shifts": "The blank only adds HfO₂ to HfO₂, which should shift nothing, yet its vacuum step lies 0.26 ± 0.05 V from that of the stack with no layer, for an unknown cause. So the zero of these shifts is unsure by about that much, and those from the blank were mostly more negative than the measured ones. This layer's mean shift is negative from the blank and positive from the stack with no layer, so the calculation doesn't show which way it moves a threshold.", "threshold_shift_of_all_cells_V": {"mean": -0.135, "standard_error": 0.064, "cells": 125, "mean_from_the_stack_with_no_layer": 0.124}, "r2SCAN": {"vacuum_step_hafnia_less_silica_eV": -2.297, "slab_gap_eV": 3.708, "highest_filled_state_shares": {"Si": 0.01, "O": 0.95, "Hf": 0.0, "Nb": 0.03, "Ge": 0.01}, "lowest_empty_state_shares": {"Si": 0.0, "O": 0.31, "Hf": 0.03, "Nb": 0.64, "Ge": 0.01}, "threshold_shift_V": 0.901, "largest_force_left_eV_per_angstrom": 0.093, "dopants": {"Ge": {"effective_coordination_number": 4.19, "oxygen_bond_angstrom": 1.779, "share_of_its_oxygens_on_Si": 0.13, "share_of_its_oxygens_on_Hf": 0.53}, "Nb": {"effective_coordination_number": 4.36, "oxygen_bond_angstrom": 1.901, "share_of_its_oxygens_on_Si": 0.29, "share_of_its_oxygens_on_Hf": 0.29}}, "Si_O_Si_bridges": 44, "oxygens_on_one_Si": 8, "O_O_bonds": 0}, "structure_from_the_learned_potentials": {"cell_angstrom": [10.5, 10.5, 30.0], "elements": "Si O O Si O O O O O O O O O O Si O O O O Si O Si O Si O O O Si O O Si O Si Si O O O O O Si O O Si Si Si Si Si O O O O O O Si Si O O O Si Si Si Si O O O O O O Si Si O O O O Hf O O Hf Hf O O Hf O O O O O Hf Hf O O Hf Hf O O Hf O O O O O Hf O O O Hf Hf Hf O O Hf O O O Hf O O O O O O O O Hf O Hf Hf Hf Hf O O O O O O O O Hf Hf Hf Hf O O O O O Nb O O O O O Ge Nb O Ge Nb O Nb O O O O O O O Ge O O Ge", "tags": "10011111001101001000000010101101100110010001010000011001001111001111100122122122222111111222112121112121222112121222112211221121211122121222111111111111111111111111111111", "positions_angstrom": [[5.811, 4.822, 9.98], [6.033, 1.217, 6.523], [3.886, 8.082, 8.839], [1.068, 5.357, 15.801], [2.798, 8.664, 16.161], [0.542, 6.447, 12.083], [10.314, 0.238, 10.026], [6.057, 3.187, 9.934], [4.447, 2.524, 8.25], [1.002, 2.716, 5.486], [1.482, 3.91, 11.756], [6.677, 10.201, 12.608], [8.086, 0.843, 8.209], [1.439, 7.773, 9.93], [3.244, 1.565, 8.779], [6.092, 9.52, 8.055], [7.751, 2.021, 11.487], [9.304, 9.105, 8.258], [6.905, 5.936, 6.252], [1.547, 9.244, 6.09], [5.449, 5.414, 8.502], [9.769, 4.477, 8.719], [0.288, 3.91, 7.618], [2.596, 6.413, 6.213], [7.805, 9.09, 15.809], [10.462, 9.365, 5.811], [7.901, 10.05, 10.395], [6.982, 0.121, 7.225], [0.213, 6.324, 16.845], [4.687, 5.457, 10.976], [2.14, 1.703, 6.101], [9.41, 4.334, 12.321], [4.393, 6.571, 12.115], [4.805, 9.402, 9.026], [7.857, 9.764, 6.157], [8.861, 3.273, 9.408], [2.971, 7.337, 11.99], [8.753, 5.523, 8.028], [1.642, 5.239, 5.615], [2.113, 2.429, 11.624], [5.622, 3.816, 6.35], [9.032, 7.354, 6.194], [8.516, 5.862, 6.464], [7.869, 0.408, 11.779], [4.952, 2.414, 6.699], [0.165, 0.032, 11.632], [9.152, 8.893, 6.622], [4.192, 6.049, 6.193], [2.104, 0.169, 5.549], [2.278, 7.878, 5.508], [9.487, 4.816, 5.604], [2.694, 2.098, 10.167], [2.177, 6.243, 15.105], [5.515, 5.344, 6.866], [2.284, 7.912, 8.59], [5.213, 9.71, 10.523], [2.138, 6.531, 7.768], [2.01, 1.713, 7.737], [8.951, 10.354, 9.208], [1.451, 7.672, 11.539], [0.22, 4.933, 11.564], [7.623, 3.307, 10.468], [3.814, 0.082, 8.617], [1.738, 9.137, 7.693], [0.047, 5.125, 9.962], [9.293, 0.121, 12.498], [7.318, 4.967, 10.687], [4.083, 10.11, 12.802], [5.36, 9.387, 12.084], [0.465, 4.179, 6.028], [3.65, 2.209, 5.751], [4.3, 2.837, 17.755], [7.403, 10.184, 24.448], [2.155, 3.173, 24.465], [10.327, 6.543, 18.941], [2.155, 10.178, 24.453], [4.598, 6.67, 24.514], [2.351, 8.408, 20.366], [6.027, 3.173, 22.973], [9.842, 3.177, 24.511], [7.402, 3.18, 24.441], [0.782, 10.178, 22.981], [9.844, 6.68, 24.505], [8.811, 3.159, 20.743], [5.214, 7.412, 16.992], [5.463, 0.464, 14.844], [0.866, 8.416, 19.008], [2.376, 1.544, 20.469], [7.63, 4.924, 20.341], [2.155, 6.68, 24.463], [4.598, 3.168, 24.509], [0.784, 3.179, 22.99], [5.032, 6.79, 18.992], [1.071, 3.22, 20.912], [10.168, 4.928, 22.696], [5.173, 10.046, 19.191], [2.191, 8.426, 22.501], [1.093, 10.262, 20.794], [6.409, 10.175, 20.883], [6.421, 8.425, 18.988], [7.439, 8.427, 22.496], [2.446, 5.021, 20.361], [10.166, 8.429, 22.69], [9.111, 1.534, 18.807], [2.194, 4.93, 22.508], [8.697, 8.428, 24.078], [3.447, 1.42, 24.086], [7.72, 1.384, 20.359], [3.825, 8.477, 19.001], [7.441, 4.936, 22.492], [7.738, 8.352, 20.445], [4.598, 10.17, 24.512], [3.661, 3.212, 20.262], [9.844, 10.178, 24.504], [8.694, 1.428, 24.075], [7.438, 1.429, 22.49], [1.874, 4.074, 16.502], [0.41, 10.269, 17.004], [10.166, 1.431, 22.691], [4.911, 1.421, 22.69], [6.332, 6.626, 20.787], [8.996, 7.831, 17.93], [4.916, 4.924, 22.698], [3.447, 8.42, 24.087], [6.313, 3.196, 20.852], [3.895, 7.125, 15.514], [8.694, 4.928, 24.078], [10.499, 10.394, 18.921], [6.029, 10.174, 22.979], [1.006, 4.835, 18.975], [0.036, 4.77, 14.744], [8.989, 4.794, 18.79], [2.191, 1.433, 22.502], [4.915, 8.422, 22.696], [1.057, 1.291, 12.052], [7.404, 6.679, 24.457], [8.861, 9.998, 20.176], [0.785, 6.679, 22.986], [6.033, 6.674, 22.984], [3.45, 4.921, 24.092], [10.21, 3.215, 19.297], [3.48, 5.434, 18.416], [4.352, 5.809, 13.578], [3.614, 0.026, 20.35], [8.881, 6.704, 20.434], [5.491, 7.76, 12.092], [3.819, 1.061, 14.034], [3.364, 2.255, 12.612], [0.139, 8.564, 15.038], [6.73, 4.595, 13.862], [8.57, 2.962, 14.971], [5.125, 8.341, 14.537], [5.237, 3.143, 19.299], [9.224, 7.753, 16.051], [1.162, 1.615, 18.901], [1.415, 9.601, 15.766], [8.706, 4.463, 14.176], [2.248, 0.451, 14.87], [5.956, 9.415, 15.805], [6.029, 4.764, 18.959], [8.474, 6.324, 15.211], [3.616, 6.642, 20.593], [6.089, 1.533, 19.098], [5.201, 10.252, 17.257], [0.92, 9.137, 12.004], [4.451, 2.825, 14.728], [5.124, 4.377, 14.395], [4.595, 5.078, 15.979], [1.088, 6.65, 20.799], [3.497, 4.228, 17.114]]}, "structure_after_r2SCAN": {"cell_angstrom": [10.5, 10.5, 30.0], "elements": "Si O O Si O O O O O O O O O O Si O O O O Si O Si O Si O O O Si O O Si O Si Si O O O O O Si O O Si Si Si Si Si O O O O O O Si Si O O O Si Si Si Si O O O O O O Si Si O O O O Hf O O Hf Hf O O Hf O O O O O Hf Hf O O Hf Hf O O Hf O O O O O Hf O O O Hf Hf Hf O O Hf O O O Hf O O O O O O O O Hf O Hf Hf Hf Hf O O O O O O O O Hf Hf Hf Hf O O O O O Nb O O O O O Ge Nb O Ge Nb O Nb O O O O O O O Ge O O Ge", "tags": "10011111001101001000000010101101100110010001010000011001001111001111100122122122222111111222112121112121222112121222112211221121211122121222111111111111111111111111111111", "positions_angstrom": [[5.85, 4.9, 10.001], [6.033, 1.217, 6.523], [3.886, 8.082, 8.839], [1.474, 5.709, 16.084], [3.2, 9.029, 16.482], [0.696, 6.491, 12.097], [10.357, 0.263, 10.018], [6.019, 3.25, 9.995], [4.447, 2.524, 8.25], [1.002, 2.716, 5.486], [1.577, 3.944, 11.72], [6.741, 10.363, 12.604], [8.086, 0.843, 8.209], [1.49, 7.783, 9.956], [3.244, 1.565, 8.779], [6.092, 9.52, 8.055], [7.822, 2.103, 11.477], [9.304, 9.105, 8.258], [6.905, 5.936, 6.252], [1.547, 9.244, 6.09], [5.449, 5.414, 8.502], [9.769, 4.477, 8.719], [0.288, 3.91, 7.618], [2.596, 6.413, 6.213], [8.146, 9.366, 16.01], [10.462, 9.365, 5.811], [7.946, 10.101, 10.404], [6.982, 0.121, 7.225], [0.68, 6.731, 17.133], [4.818, 5.631, 11.023], [2.14, 1.703, 6.101], [9.627, 4.486, 12.588], [4.529, 6.708, 12.203], [4.805, 9.402, 9.026], [7.857, 9.764, 6.157], [8.836, 3.258, 9.344], [3.095, 7.452, 12.04], [8.753, 5.523, 8.028], [1.642, 5.239, 5.615], [2.219, 2.463, 11.661], [5.622, 3.816, 6.35], [9.032, 7.354, 6.194], [8.516, 5.862, 6.464], [7.953, 0.494, 11.762], [4.952, 2.414, 6.699], [0.246, 0.085, 11.624], [9.152, 8.893, 6.622], [4.192, 6.049, 6.193], [2.104, 0.169, 5.549], [2.278, 7.878, 5.508], [9.487, 4.816, 5.604], [2.773, 2.07, 10.207], [2.546, 6.599, 15.319], [5.515, 5.344, 6.866], [2.284, 7.912, 8.59], [5.188, 9.721, 10.544], [2.138, 6.531, 7.768], [2.01, 1.713, 7.737], [8.985, 10.372, 9.2], [1.57, 7.736, 11.562], [0.323, 4.98, 11.61], [7.618, 3.334, 10.42], [3.814, 0.082, 8.617], [1.738, 9.137, 7.693], [-0.008, 5.095, 10.023], [9.37, 0.191, 12.482], [7.39, 4.993, 10.653], [4.23, 10.297, 12.934], [5.425, 9.533, 12.122], [0.465, 4.179, 6.028], [3.65, 2.209, 5.751], [4.868, 3.373, 18.112], [8.1, 10.768, 24.78], [2.852, 3.756, 24.798], [10.909, 7.113, 19.215], [2.852, 10.761, 24.786], [5.295, 7.254, 24.847], [2.948, 8.962, 20.684], [6.724, 3.757, 23.306], [10.539, 3.76, 24.844], [8.099, 3.764, 24.774], [1.479, 10.762, 23.314], [10.541, 7.264, 24.838], [9.457, 3.736, 21.094], [5.65, 7.933, 17.233], [5.711, 0.668, 14.98], [1.455, 8.968, 19.33], [3.028, 2.132, 20.791], [8.257, 5.505, 20.671], [2.852, 7.264, 24.796], [5.296, 3.751, 24.842], [1.481, 3.763, 23.323], [5.613, 7.361, 19.275], [1.729, 3.808, 21.247], [10.865, 5.511, 23.028], [5.818, 10.622, 19.433], [2.888, 9.009, 22.834], [1.779, 10.821, 21.118], [7.06, 10.738, 21.183], [7.012, 8.954, 19.275], [8.136, 9.011, 22.829], [3.07, 5.596, 20.685], [10.863, 9.013, 23.022], [9.737, 2.112, 19.153], [2.891, 5.514, 22.841], [9.394, 9.012, 24.411], [4.144, 2.004, 24.419], [8.354, 1.956, 20.678], [4.43, 9.07, 19.342], [8.138, 5.519, 22.825], [8.346, 8.915, 20.74], [5.295, 10.754, 24.844], [4.31, 3.811, 20.604], [10.541, 10.762, 24.837], [9.391, 2.012, 24.408], [8.135, 2.012, 22.822], [2.344, 4.512, 16.888], [0.958, 10.787, 17.331], [10.864, 2.015, 23.024], [5.608, 2.005, 23.023], [6.976, 7.208, 21.123], [9.512, 8.299, 18.223], [5.613, 5.508, 23.031], [4.144, 9.004, 24.42], [6.964, 3.758, 21.176], [4.259, 7.476, 15.79], [9.391, 5.511, 24.411], [11.127, 10.978, 19.243], [6.726, 10.757, 23.312], [1.609, 5.425, 19.33], [0.414, 5.008, 15.126], [9.582, 5.344, 19.13], [2.888, 2.016, 22.834], [5.612, 9.005, 23.029], [1.147, 1.331, 12.074], [8.101, 7.263, 24.79], [9.5, 10.548, 20.479], [1.482, 7.262, 23.319], [6.73, 7.258, 23.317], [4.147, 5.505, 24.424], [10.835, 3.79, 19.646], [4.057, 5.986, 18.673], [4.575, 5.957, 13.659], [4.316, 0.706, 20.599], [9.52, 7.28, 20.758], [5.597, 7.92, 12.241], [4.121, 1.315, 14.12], [3.46, 2.394, 12.685], [0.53, 8.996, 15.381], [7.106, 5.019, 14.174], [8.877, 3.254, 15.224], [5.449, 8.59, 14.747], [5.861, 3.712, 19.615], [9.624, 8.114, 16.331], [1.788, 2.187, 19.24], [1.836, 9.999, 16.067], [9.077, 4.756, 14.459], [2.61, 0.788, 15.081], [6.305, 9.697, 16.039], [6.624, 5.342, 19.299], [8.93, 6.654, 15.525], [4.264, 7.195, 20.884], [6.738, 2.118, 19.394], [5.803, 10.741, 17.496], [1.0, 9.19, 12.008], [4.815, 3.11, 14.714], [5.474, 4.688, 14.543], [5.002, 5.431, 16.154], [1.747, 7.237, 21.145], [3.988, 4.704, 17.438]]}, "run_times": ["melt and quench of 2 cells with the learned potential PET-MAD, 64 runs (170 atoms): 2,487 to 5,472 s each on 4 vCPUs (AMD EPYC, Intel Xeon).", "r²SCAN relaxation, 128 runs (170 atoms): 121 to 1,749 s each on 16 vCPUs (AMD EPYC, Intel Xeon).", "HSE06 single point, 4 runs (170 atoms): 461 to 986 s each on 16 vCPUs (AMD EPYC, Intel Xeon)."]}